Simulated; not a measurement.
{"formula": "SrNb2O6", "space_group": "C2/m", "property": "Seebeck coefficient against doping and temperature", "of": {"carriers": "electrons"}, "method": {"name": "Boltzmann equation at a constant relaxation time, on r²SCAN's bands with spin–orbit coupling", "program": "The DFT code and BoltzTraP2 26.3.1", "known_error": "In our only tests with gaps over 1 eV in r²SCAN, on three oxides and TiCoSb, whose gaps reach 2.2 eV, it fell short of all 14 measured coefficients, typically by a third."}, "notes": ["BoltzTraP2 interpolated the bands from 378 k-points that symmetry leaves distinct, and misses further points near the edges by about 2 meV.", "Each mass is that of one parabolic band with as many electrons and the same conductivity or Seebeck coefficient.", "The values without an axis are for grains of all orientations side by side. In so low a symmetry the axes are the conductivity's principal ones, which are found anew at each doping and temperature.", "While one sign of carrier conducts, the coefficient depends on how the relaxation time changes with energy, and not on its length. The second set of values has scattering in proportion to the density of states, which in doped crystals missed measurements by more, nearly always falling short, and sometimes had the wrong sign.", "Doping only moves the Fermi level in the static crystal's bands, which is crude at 10²¹ per cm³. Phonon drag and polarons are left out, and whether the crystal can be so doped or so heated isn't calculated.", "The remaining notes are on the crystal's structure and ground state.", "In a wide-gap oxide of Ti, V, Nb, Ta, Mo or W, the gap in r²SCAN is typically 0 to 15% below the measured edge of absorption, by our tests."], "caution": "Some of these results are doubtful; see the notes after them.", "structure": {"cell": {"a": 9.989, "b": 3.868, "c": 7.539, "beta": 114.58}, "sites": [["Sr", "2a", 0, 0, 0], ["Nb", "4i", 0.1776, 0, 0.6214], ["O", "4i", 0.0153, 0, 0.6775], ["O", "4i", 0.3, 0, 0.4342], ["O", "4i", 0.3266, 0, 0.8626]], "relaxed_in": "r²SCAN", "starting_structure": "a calculated one from the Alexandria database"}, "values": {"net_doping_per_cm3": [1e+18, 1e+19, 1e+20, 1e+21], "seebeck_coefficient_microvolt_per_K": {"300 K": [-566, -369, -183, -59], "600 K": [-666, -468, -275, -119], "900 K": [-730, -532, -336, -160]}, "seebeck_coefficient_with_scattering_by_density_of_states_microvolt_per_K": {"300 K": [-510, -314, -133, -30], "600 K": [-601, -403, -211, -52], "900 K": [-657, -459, -263, -83]}, "seebeck_coefficient_by_axis_microvolt_per_K": {"best conducting": {"300 K": [-569, -372, -187, -66], "600 K": [-676, -478, -285, -130], "900 K": [-741, -543, -347, -169]}, "second": {"300 K": [-559, -362, -174, -39], "600 K": [-642, -444, -249, -82], "900 K": [-696, -498, -302, -122]}, "third": {"300 K": [-563, -366, -178, -32], "600 K": [-645, -447, -251, -79], "900 K": [-699, -501, -304, -126]}}, "conductivity_over_relaxation_time_1e18_per_ohm_m_s": {"300 K": [0.022, 0.22, 2.2, 18], "600 K": [0.02, 0.2, 1.9, 16], "900 K": [0.016, 0.16, 1.6, 14]}, "conductivity_over_relaxation_time_by_axis_1e18_per_ohm_m_s": {"best conducting": {"300 K": [0.046, 0.46, 4.5, 40], "600 K": [0.042, 0.42, 4.2, 38], "900 K": [0.036, 0.36, 3.6, 32]}, "second": {"300 K": [0.017, 0.17, 1.6, 10], "600 K": [0.013, 0.13, 1.3, 8.7], "900 K": [0.0095, 0.095, 0.92, 6.7]}, "third": {"300 K": [0.0042, 0.042, 0.41, 2.5], "600 K": [0.0034, 0.034, 0.33, 2.2], "900 K": [0.0024, 0.024, 0.24, 1.7]}}, "fermi_level_above_the_conduction_band_bottom_eV": {"300 K": [-0.11, -0.04, 0.03, 0.18], "600 K": [-0.27, -0.15, -0.02, 0.15], "900 K": [-0.47, -0.29, -0.11, 0.11]}, "conductivity_mass_in_electron_masses": {"300 K": [1.3, 1.3, 1.3, 1.6], "600 K": [1.4, 1.4, 1.5, 1.7], "900 K": [1.7, 1.8, 1.8, 2.1]}, "seebeck_mass_in_electron_masses": {"300 K": [1.8, 1.8, 1.8, 2.0], "600 K": [1.9, 1.9, 1.9, 2.2], "900 K": [2.1, 2.1, 2.1, 2.2]}, "highest_power_factor_over_relaxation_time_1e10_W_per_m_K2_s": {"300 K": 7.7, "600 K": 23, "900 K": 34}, "doping_at_that_power_factor_per_cm3": {"300 K": 2e+20, "600 K": 1e+21, "900 K": 1e+21}, "seebeck_coefficient_at_that_power_factor_microvolt_per_K": {"300 K": -137, "600 K": -119, "900 K": -160}, "gap_of_these_bands_eV": 4.12}, "ground_state": {"method": "r²SCAN", "program": "dft", "energy_above_hull_meV_per_atom": 23, "magnetic_order": "none"}, "notes_on_the_results": {"notes": ["The bands have a gap of 4.12 eV, against a gap of 4.12 eV without spin–orbit coupling.", "Within 0.3 eV of their bottom, the conduction bands have minima at the zone-boundary point k = (1, 0, 0) (one valley) and at a point near k = (1, 0.3, −0.5) (2 valleys, 0.28 eV higher). Here k is in the reciprocal axes of the conventional cell. Valleys with a barrier of under 15 meV between them count as one.", "The highest power factor is sought among the dopings of 10¹⁷ to 10²¹ per cm³ that give the coefficient the carriers' own sign, and leave the Fermi level within 0.5 eV of the gap. At 600 and 900 K it is still rising at one of those limits.", "The remaining notes are on the crystal's structure and ground state.", "The crystal lies 23 meV per atom above another structure of this formula, a measured one (COD 1530911) in space group P2_1/c."]}, "run_times": {"this_property": ["r²SCAN+SOC single point with band energies, 3 runs (9 atoms, 72 k-points): from 13 s (bands at 85 k-points) to 25 s (bands at 243 k-points) on 16 vCPUs (AMD EPYC), summing to 55 s.", "BoltzTraP2, band interpolation and Boltzmann transport (9 atoms, 12 bands, 378 irreducible k-points): 8 s on 4 vCPUs (AMD EPYC).", "BoltzTraP2, band interpolation and search for valleys (9 atoms, 12 bands, 378 irreducible k-points): 5 s on 4 vCPUs (AMD EPYC).", "Together these used 16 vCPU-minutes."]}}